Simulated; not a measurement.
{"formula": "CaCoRhGe2", "space_group": "I-4m2", "property": "orbital make-up of the electronic states", "method": {"name": "r²SCAN, with Löwdin's projections of the states", "program": "our DFT code", "known_error": "In our tests on 61 crystals, our DFT code and VASP agreed within 0.05 eV on a centre and 1 point on a share nine times in ten, but another choice of orbitals often changes a share by 10 to 60% of itself, and typically moves a centre by 0.1 eV, or by 0.3 for an early metal's d and 0.7 for a metal's p."}, "notes": ["Our DFT code projects the states on free atoms' orbitals, made orthogonal by Löwdin's method, and our own script averages over energy, so counts and shares are approximate.", "A shell's centre is the mean energy of the middle 80% of its filled states, over all its element's atoms, and its marks are the means around their 10% and 90% points. Its count includes its share of the bonds, so a formally empty shell has one too.", "Energies are from the Fermi level, and states are counted down to −12 eV, or −17 for Ge 4s and Ge 4p. A shell may have gaps between its marks, so its centre is a mean and needn't be a level. Weight in a distant band can pull a mark far out, and the centre too.", "Densities of states are of both spins, and are converged to about 5%, except beside narrow peaks and in dips. Those at the Fermi level are averaged over about 0.1 eV, so beside a steep edge they take in its tail.", "The rest of the states lies in shells that aren't named, such as most elements' outer s, or in no orbital, as between the atoms. Most metals' empty p shells aren't projected on, so their neighbours' counts and shares take in part of that weight.", "The empty d shell of Ca is projected on for the shares, and not for the counts.", "The d shell of Ca is wide enough to take in part of the neighbours' states, so its weight at the Fermi level can be too high.", "The remaining notes are on the crystal's structure and ground state.", "r²SCAN puts the magnetic metals Cr, Fe and Co too low in energy beside many of their compounds, so one that has been made can seem unstable, most of all where that element is among its competing phases."], "caution": "The crystal's structure or ground state is in some doubt; see the notes after the results.", "values": {"filled_shells": {"Co 3d": {"electrons_per_atom": 8.0, "centre_eV": -1.68, "lower_mark_eV": -3.3, "upper_mark_eV": -0.7}, "Rh 4d": {"electrons_per_atom": 8.5, "centre_eV": -3.14, "lower_mark_eV": -5.1, "upper_mark_eV": -1.3}, "Ge 4s": {"electrons_per_atom": 1.5, "centre_eV": -9.24, "lower_mark_eV": -10.7, "upper_mark_eV": -4.2}, "Ge 4p": {"electrons_per_atom": 3.1, "centre_eV": -3.5, "lower_mark_eV": -5.9, "upper_mark_eV": -1.2}}, "states_at_the_fermi_level_per_eV_per_atom": 0.31, "mean_states_per_eV_per_atom_in_ranges_from_the_fermi_level": {"−1.5 to 0 eV": 0.78, "−0.3 to 0 eV": 0.33, "0 to 0.3 eV": 0.38, "0 to 1.5 eV": 0.54}, "shares_at_the_fermi_level_percent": {"Co 3d": 34, "Ge 4p": 25, "Rh 4d": 17, "Ca 3d": 12, "Ge 4s": 4, "the rest": 9}, "states_at_the_fermi_level_per_eV_per_atom_of_its_element": {"Ca 3d": 0.19, "Co 3d": 0.53, "Rh 4d": 0.26, "Ge 4s": 0.03, "Ge 4p": 0.19}}, "structure": {"cell": {"a": 4.047, "c": 10.379}, "sites": [["Ca", "2a", 0, 0, 0], ["Co", "2c", 0, 0.5, 0.25], ["Rh", "2d", 0, 0.5, 0.75], ["Ge", "4e", 0, 0, 0.3719]], "relaxed_in": "r²SCAN", "starting_structure": "a calculated one from the Open Quantum Materials Database"}, "ground_state": {"method": "r²SCAN", "program": "our DFT code", "energy_above_hull_meV_per_atom": 24, "magnetic_order": "antiferromagnetic", "kind_of_order_is_decided_in_this_method": false}, "notes_on_the_results": {"notes": ["Within 1.5 eV of the Fermi level the density of states, per eV and atom and averaged over about 0.1 eV, is highest (1.38) at −1.15 eV. It stays above half of that from −2.98 to −0.68 eV, which reaches beyond those 1.5 eV. Within 1.5 eV of the Fermi level it is lowest (0.31) at −0.05 eV.", "The remaining notes are on the crystal's structure and ground state.", "The magnetic order is undecided, since the lowest states are too close to rank with confidence. Only some starts reach its moments, and DFT often gives such a metal moments that the real one lacks, so this one's may not be real."]}, "run_times": {"this_property": ["Our DFT code, r²SCAN single point with density of states, 2 runs (10 atoms, 500 k-points, 2,601-point k-mesh for the density of states, spin-polarised): 2.2 to 2.9 min each on 16 vCPUs (AMD EPYC).", "Of these, the runs added for the analysis of the shells (methods run: r²SCAN) used 36 vCPU-minutes.", "Of these, the runs added for the analysis of the Fermi level (methods run: r²SCAN) used 46 vCPU-minutes.", "A calculation may also rest on runs that weren't added for it."]}}